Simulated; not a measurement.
{"formula": "K2TlCd2F7", "space_group": "I4/mmm", "property": "effective masses", "method": {"name": "r²SCAN without spin–orbit coupling or phonons, as the bare bands' conductivity masses, averaged over each edge's carriers at 300 K", "program": "The DFT code and BoltzTraP2 26.3.1", "known_error": "In our tests against HSE06 with spin–orbit coupling, r²SCAN's mean masses were 8% off for the electrons of 12 semiconductors and 13% off for the holes of nine, which were mostly too light."}, "notes": ["A carrier's mass is the harmonic mean over directions.", "The distance to the next band is the least at one k-point, among the states within 0.1 eV of the edge.", "Spin–orbit coupling on its heavy atoms can change the masses markedly.", "Values are capped at 50 mₑ. A heavier mass is only rough, and the interpolation's noise can make it far too light.", "Coordinates of k are in the reciprocal axes of the conventional cell.", "The remaining notes are on the crystal's structure and ground state.", "Without spin–orbit coupling, the gap in r²SCAN of a halide of Tl or Pb is typically about 10% too narrow.", "With spin–orbit coupling a gap in r²SCAN is usually too narrow, so it needn't be nearer the real one than the gap without."], "caution": "Some of these results are doubtful; see the notes after them.", "structure": {"cell": {"a": 4.398, "c": 21.972}, "sites": [["K", "4e", 0, 0, 0.1846], ["Tl", "2a", 0, 0, 0], ["Cd", "4e", 0, 0, 0.399], ["F", "2b", 0, 0, 0.5], ["F", "4e", 0, 0, 0.2997], ["F", "8g", 0, 0.5, 0.0998]], "relaxed_in": "r²SCAN", "starting_structure": "a calculated one from the Alexandria database"}, "values": {"electron_mass_mₑ": 0.68, "electron_masses_by_direction_mₑ": {"in the ab plane": 0.68, "along c": 0.67}, "electron_density_of_states_mass_mₑ": 0.67, "effective_density_of_conduction_states_at_300_K_per_cm3": 1.4e+19, "conduction_bottom_at": "zone-boundary point k = (0, 0, 1)", "distance_to_the_next_conduction_band_eV": 0.75, "hole_mass_mₑ": 2.2, "hole_masses_by_direction_mₑ": {"in the ab plane": 1.4, "along c": "over 50"}, "hole_density_of_states_mass_mₑ": 10, "effective_density_of_valence_states_at_300_K_per_cm3": 7.9e+20, "valence_top_at": "zone-boundary point k = (0.5, 0.5, 0.5)", "distance_to_the_next_valence_band_eV": 0.0}, "ground_state": {"method": "r²SCAN", "program": "dft", "energy_above_hull_meV_per_atom": 26, "magnetic_order": "none"}, "notes_on_the_results": {"notes": ["Holes, whose edge lies at the zone-boundary point k = (0.5, 0.5, 0.5): 1.45 mₑ in the ab plane and 300 along c, with a harmonic mean of 2.17. Their density-of-states mass, with all bands and valleys, is 10.0 mₑ. Two bands meet at the edge, to within 5 meV.", "HSE06 puts the valence top at zone-boundary point k = (0.5, 0, 0.5), so the holes' masses may differ from these."]}, "run_times": {"this_property": ["r²SCAN single point with band energies, 3 runs (12 atoms, 64 k-points): from 7 s (bands at 1 k-point) to 25 s (bands at 69 k-points) on 4 vCPUs (Intel Xeon), summing to 52 s.", "r²SCAN single point with band energies, 4 runs (12 atoms, 64 k-points): from 6 s to 9 s (both of those: bands at 320 k-points) on 16 vCPUs (AMD EPYC), summing to 30 s.", "BoltzTraP2, band interpolation and Boltzmann transport (12 atoms, 4 bands, 495 irreducible k-points): 12 s on 4 vCPUs (AMD EPYC).", "Together these used 12 vCPU-minutes."]}}